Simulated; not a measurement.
{"formula": "Ti5WSn2", "space_group": "I4/mmm", "property": "optical response and colour of a metal", "method": {"name": "r²SCAN", "program": "dft", "known_error": "In our tests on 21 metals, its reflectance near 633 nm missed the measured one by 4 percentage points in the median, but by 19 to 28 in copper, TiN and AuAl₂, and in an earlier test by 38 in VN."}, "notes": ["The spectrum is that of independent particles, without local fields or spin–orbit coupling. The free electrons' damping isn't calculated, but taken as 0.1 eV. The transitions between bands are smeared by 0.1 eV, and their lifetimes, which would smooth peaks and dips, are left out.", "A reflectance is a flat surface's at normal incidence, and the colour is that of its mirror reflection in daylight. They and ε are means over polarisations. The film is free-standing and has that mean ε, and the sunlight is AM1.5G. The sphere is far smaller than the wavelength, and a value for a range is a mean over photon energy.", "These are the figures of the magnetic order that is given, and can change much with that order. The plasma energy and colour can be far off if the moments are false.", "The lowest plasmon is taken as the first energy at which ε₁ rises through zero with an ε₂ under 2, or under 5 if that zero is sharp. The strongest peak of energy loss can lie far higher. Over 8 eV ε₁ often grazes zero, so the plasmon can be many eV wide, and another zero could have counted. Its energy hasn't been tested against measurement."], "caution": "The crystal's structure or ground state is in some doubt; see the notes after the results.", "structure": {"cell": {"a": 4.797, "c": 12.205}, "sites": [["Ti", "2a", 0, 0, 0], ["Ti", "8g", 0, 0.5, 0.1158], ["W", "2b", 0, 0, 0.5], ["Sn", "4e", 0, 0, 0.2498]], "relaxed_in": "r²SCAN", "starting_structure": "a calculated one from the Alexandria database"}, "values": {"unscreened_plasma_energy_of_free_electrons_eV": 3.13, "polarisation_of_plasmon_and_onset": "none, as they are those of the mean ε", "lowest_plasmon_eV": 17.55, "interband_onset_eV": null, "reflectance_percent": {"450 nm": 51, "550 nm": 51, "633 nm": 50, "650 nm": 50}, "permittivity_at_633_nm": {"ε1": 7.1, "ε2": 20}, "interband_ε2": {"0.5 eV": 51, "0.75 eV": 37, "1 eV": 30, "1.25 eV": 27, "1.5 eV": 27, "2 eV": 20, "3 eV": 18, "5 eV": 11}, "colour_CIELAB": {"L*": 77, "a*": -1, "b*": 0, "C*": 1}, "sunlight_absorbed_by_an_opaque_piece_percent": 46, "daylight_through_a_10_nm_film_percent": 21, "width_of_hyperbolic_range_eV": 0.0, "absorption_of_a_small_sphere_in_water_um2_per_um3": {"400 to 700 nm": 11, "700 to 1350 nm": 4.7}, "mean_interband_ε2_from_800_to_2500_nm": 33}, "ground_state": {"method": "r²SCAN", "program": "dft", "energy_above_hull_meV_per_atom": 67, "magnetic_order": "ferromagnetic", "kind_of_order_is_decided_in_this_method": false}, "notes_on_the_results": {"notes": ["The mean ε₁ first rises through zero at 0.71 eV, but with an ε₂ of 41 that is too damped to count as a plasmon. The lowest zero that is sharp, or has little loss, is the plasmon at 17.55 eV.", "The mean ε₂ of the transitions between bands is already over 1 at 0.3 eV, the lowest energy that is looked at, so no onset is given. A clear window, in which it stays under 1 just above the plasmon, is looked for only where the plasmon lies under 5 eV.", "The absorption of a small sphere of it in water has no strong, clear peak between 0.5 and 5 eV, but rises to 47 μm² per μm³ by 5 eV. The sphere's plasmon needs ε₁ near −3.5 and a small ε₂.", "From 0.66 eV to 1.15 eV, ε₁ is negative for one polarisation and positive for another, and that is the widest of several such stretches. But to count as hyperbolic it has to be larger in size than ε₂ in both, and no such range is 0.05 eV wide. Within that stretch it comes nearest at 0.96 eV, where ε is 14 + 31i across c and −7.4 + 33i along c.", "The remaining notes are on the crystal's structure and ground state.", "The magnetic order is undecided, since the lowest states are too close to rank with confidence. DFT often gives a metal weak moments that the real one lacks, so this one's may not be real."]}, "run_times": {"this_property": ["r²SCAN single point with independent-particle optics (8 atoms, 800 k-points, 400-point k-mesh for the optics, 124 bands, k·p interpolation between the k-points, spin-polarised): 2.9 min on 4 vCPUs (AMD EPYC)."]}}